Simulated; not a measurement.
{"step": "Al(CH2CHCH2)Cl2* → Al(CH2CHCH2)Cl* + Cl*", "face": "CoAl(110)", "about": "Part of a network of reactions for the thermal atomic layer deposition of CoAl on itself. The slab was cut from the crystal at rev-vdW-DF2's lattice (a = 2.839 Å), and is 6.2 Å thick, with its lowest 50% of atoms held and Al and Co outermost. It's the face that NiAl and RhAl have lowest in rev-vdW-DF2, and its surface energy is 5% above that of CoAl's own lowest, (210), at the middle of the film's range of chemical potentials. In rev-vdW-DF2's tests of this slab with Cl, CO and an adatom, a finer k-mesh than the energies' moved an energy of adsorption by up to 0.02 eV (0.8%), a wider cell (where the site was the same) by 0.006 eV (0.3%), and more held layers by 0.04 eV (1.9%), where the percentages are of those energies' mean size. The clean slab has no moment in rev-vdW-DF2, but r²SCAN+rVV10 has a magnetic state that is 41 meV an atom lower, which isn't used.", "method": "Plane-wave PAW DFT in our DFT code. rev-vdW-DF2 made the structures and vibrations, from starts that learned potentials proposed, and r²SCAN+rVV10, optB88-vdW and RPBE are single points on those structures. optB88-vdW is close kin to rev-vdW-DF2, so their agreement shows little, and RPBE has no dispersion, so it binds large fragments too weakly. A star marks what is adsorbed. Each fragment is alone in its cell on a clean face, where a film that grows is crowded and rough. Energies are electronic, with no zero-point energy unless they say so. The slab is Al32Co32, with its lowest 32 atoms held, in a cell of 0.91 nm² by 22.5 Å, with a dipole correction. Its k-mesh is 2×2 shifted for structures and 3×3 shifted for energies, which are extrapolated from a Gaussian smearing of 0.2 eV. Each energy had a search for lower electronic states. rev-vdW-DF2's also tested for a magnet, and the other methods have spin only where it found one. Wavenumbers are with the slab held still, so by the reduced mass the stretch of a bond to one of its atoms is too low, by up to about half where that atom is much the lighter. Reactants and products are each at their lowest found, and apart, from runs that aren't among those timed here. Free molecules and solids were relaxed in rev-vdW-DF2 too, in cells and meshes of their own, and each method has one cutoff for them and the slab. Atoms count as bonded within 1.22 times the sum of their covalent radii plus 0.1 Å, and hollows of different stacking aren't told apart.", "search": "The learned potential PET-MAD began 18 scans and 40 guesses with the bonds half made, and refined the lowest, which it also tried at 24 other places. Another learned potential climbed from 32 copies of the lowest tops. DFT tried 3 of the lowest paths, and a lower one may exist. Moves between sites and conformers are taken to be faster than the step. One calculator jumped between all these structures, which is the likely cause of any warning on its trajectory's energy.", "known_errors": ["Against 15 barriers of small molecules on Ru, Rh, Ir and NiAl, derived from measurements (three are those of functionals that match molecular beams, one of them RPBE), the mean absolute error was 0.41 eV (46% of the mean size) in rev-vdW-DF2, 0.50 (55%) in r²SCAN+rVV10, 0.35 (39%) in optB88-vdW and 0.16 (18%) in RPBE. On average rev-vdW-DF2 put the 7 from the gas 0.56 eV (77%) too low, the 5 splittings on the surface 0.29 eV (31%) too low and the 3 recombinations 0.28 eV (22%) too high. In rev-vdW-DF2, 29 differences between them of over 0.2 eV (0.87 on average) were 58% off, and 86% had the right sign. So rev-vdW-DF2 missed our pass mark (0.2 eV and 25%, with differences under 50% off and 85% right in sign). RPBE met it. Trends between faces are barely tested. No measured case had a halogen, a precursor or a large ligand, or was on Mo or a silicide.", "In all 26 whole reactions that were checked against tabulated enthalpies (of metal halides, carbonyls and RuO₄), all four methods put the way from the gaseous precursor to the film too far uphill, by a mean 1.6 to 1.9 eV a molecule (47% to 57% of the mean size). Their spread doesn't show this error, and how it's shared among the steps is unknown.", "A random 162 steps were searched again on PET-MAD alone, about three times as hard and from another seed. In rev-vdW-DF2 its top was over 0.1 eV lower (about 14% of a typical barrier) in 24, and that much higher in 11. Only 10 of the lower ones were converged saddles that lead to the products, and those were at most 0.5 eV lower.", "As a test of the program alone, VASP made r²SCAN+rVV10 single points on the same structures for 1099 steps of smaller fragments without spin. Its barriers differed from our DFT code's by a mean 0.004 eV (0.6% of their mean size), and by at most 0.03."], "outcome": "The top is a saddle that was converged on DFT's forces, with a negative curvature along its mode. DFT relaxations from its two sides gave the structures before and after it. Those could stop at 0.05 eV/Å, so either may be a shelf and no true minimum.", "top_above_the_reactants_eV": {"rev-vdW-DF2": 0.13, "r²SCAN+rVV10": 0.01, "optB88-vdW": 0.16, "RPBE": 0.19, "range": "0.18 eV, 147% of their mean size (0.15 eV without RPBE)"}, "top_above_the_free_molecule_eV": {"rev-vdW-DF2": -2.87, "r²SCAN+rVV10": -3.28, "optB88-vdW": -2.68, "RPBE": -1.3, "range": "1.98 eV, 78% of their mean size (0.60 eV without RPBE)", "signs": "agree"}, "reaction_energy_eV": {"rev-vdW-DF2": -0.19, "r²SCAN+rVV10": -0.38, "optB88-vdW": -0.1, "RPBE": -0.08, "range": "0.30 eV, 160% of their mean size (0.28 eV without RPBE)", "signs": "agree"}, "rates": {"about": "By transition-state theory, at kT/h over the highest in free energy of the top and the two sides, with no tunnelling, diffusion or count of equivalent paths. Where two fragments meet, a constant is per site, and is to be multiplied by both coverages. The adsorbate's atoms vibrate harmonically on a rigid slab, with imaginary modes and those under 50 cm⁻¹ raised to that, which understates the entropy of what is loosely bound.", "°C": [200, 300, 400], "forward": {"rev-vdW-DF2_zero_point_change_to_the_top_eV": -0.01, "rev-vdW-DF2_prefactor_over_the_top_at_300_°C_per_s": "2.1e+12", "log10_rate_constant_per_s": {"rev-vdW-DF2": [11.1, 11.3, 11.5], "r²SCAN+rVV10": [12.3, 12.3, 12.4], "optB88-vdW": [10.8, 11.1, 11.3], "RPBE": [10.4, 10.7, 11.0], "range": [1.9, 1.6, 1.4], "range_without_RPBE": [1.5, 1.2, 1.1]}}, "backward": {"rev-vdW-DF2_zero_point_change_to_the_top_eV": -0.01, "rev-vdW-DF2_prefactor_over_the_top_at_300_°C_per_s": "4.5e+12", "log10_rate_constant_per_s": {"rev-vdW-DF2": [9.4, 9.9, 10.4], "r²SCAN+rVV10": [8.6, 9.3, 9.8], "optB88-vdW": [10.1, 10.5, 10.9], "RPBE": [9.8, 10.3, 10.7], "range": [1.5, 1.2, 1.1], "range_without_RPBE": [1.5, 1.2, 1.1]}}, "from_the_gas": {"about": "Of an ideal gas that is trapped at every collision, and then either leaves or takes this step, on 15 sites a nm².", "collisions_per_site_and_s_at_10_Pa": [6900.0, 6200.0, 5700.0], "log10_chance_per_collision": {"rev-vdW-DF2": [0.0, 0.0, 0.0], "r²SCAN+rVV10": [0.0, 0.0, 0.0], "optB88-vdW": [0.0, 0.0, 0.0], "RPBE": [0.0, 0.0, 0.0], "range": [0.0, 0.0, 0.0], "range_without_RPBE": [0.0, 0.0, 0.0]}}}, "in_rev-vdW-DF2": {"apart": {"Al(CH2CHCH2)Cl2*": "Al to 2 Al and 2 Co; C to 1 Co (×3)", "Al(CH2CHCH2)Cl*": "Al to 2 Al and 2 Co; C to 1 Co (×3)", "Cl*": "Cl to 1 Al and 2 Co"}, "along_the_path": {"before": {"eV_against_the_top_on_the_structures_mesh": -0.15, "parting_Al1–Cl10_Å": 2.19, "bonded": "Al to 2 Al and 2 Co; C to 1 Co (×3)"}, "top": {"eV_against_the_top_on_the_structures_mesh": 0.0, "parting_Al1–Cl10_Å": 2.55, "bonded": "Al to 2 Al and 2 Co; C to 1 Co (×3); Cl to 1 Al"}, "after": {"eV_against_the_top_on_the_structures_mesh": -0.31, "parting_Al1–Cl10_Å": 3.57, "bonded": "Al to 2 Al and 2 Co; C to 1 Co (×3); Cl to 1 Al and 2 Co"}}, "at_the_top": {"bonds_to_the_slab_Å": {"Al1–Co(s)": [2.28, 2.54], "Al1–Al(s)": [2.69, 2.97], "C2–Co(s)": [2.05], "C5–Co(s)": [2.13], "C7–Co(s)": [2.1], "Cl10–Al(s)": [2.46]}, "own_bonds_Å": {"C2–C5": 1.43, "Al1–C7": 2.41, "C5–C7": 1.49, "Al1–Cl10": 2.55, "Al1–Cl11": 2.12}, "bader_charge_e": -0.3, "bader_charges_e": {"Al1": 1.93, "C2": -0.19, "C5": -0.19, "C7": -0.36, "Cl10": -0.78, "Cl11": -0.81}, "work_function_eV": {"clean": 5.0, "with_it": 5.07}, "d_band_centre_of_the_bonded_atoms_when_clean_eV": -0.72, "largest_move_of_a_slab_atom_Å": 0.27, "wavenumbers_cm-1": "72i 61 66 73 106 132 143 148 161 205 243 305 377 422 485 532 672 737 894 902 939 1031 1114 1157 1209 1331 1391 1433 2846 2929 2967 2974 3061", "structure_Å": "Al1 0.00 0.00 1.82; C2 3.33 3.66 2.00; H3 4.06 2.93 2.38; H4 3.51 4.67 2.38; C5 1.97 3.23 1.88; H6 1.21 3.97 2.16; C7 1.55 1.82 2.10; H8 0.71 1.84 2.83; H9 2.36 1.22 2.55; Cl10 -2.08 1.43 2.16; Cl11 0.35 -0.79 3.76; Al(s) -1.21 1.40 -0.14; Al(s) 2.10 -0.98 -0.04; Co(s) 1.25 1.36 0.07; Co(s) -0.38 -0.96 -0.22; Co(s) 2.88 3.66 0.00"}}, "notes": ["No barrier was sought between the gas and its adsorbed state."], "run_times": ["a search for a fragment's poses with the learned potential PET-MAD (75 atoms): 762 s on 16 vCPUs (AMD EPYC).", "a search for a step's saddles with the learned potential PET-MAD (75 atoms): 853 s on 16 vCPUs (AMD EPYC).", "rev-vdW-DF2 search for a saddle and its ends in our DFT code, with the learned potential PET-MAD choosing the steps, 2 runs (75 atoms): 279 to 514 s each on 16 vCPUs (AMD EPYC).", "rev-vdW-DF2 relaxation of a slab in our DFT code (64 atoms): 17 s on 16 vCPUs (AMD EPYC).", "rev-vdW-DF2 single point on a slab in our DFT code, with a search for lower electronic states, 3 runs (64 to 75 atoms): 11 to 468 s each on 16 vCPUs (AMD EPYC).", "r²SCAN+rVV10 single point on a slab in our DFT code, with a search for lower electronic states, 2 runs (64 to 75 atoms): 62 to 136 s each on 16 vCPUs (AMD EPYC).", "optB88-vdW single point on a slab in our DFT code, with a search for lower electronic states, 2 runs (64 to 75 atoms): 23 to 35 s each on 16 vCPUs (AMD EPYC).", "RPBE single point on a slab in our DFT code, with a search for lower electronic states, 2 runs (64 to 75 atoms): 15 to 17 s each on 16 vCPUs (AMD EPYC).", "searches for saddles and their ends with a learned potential, and not DFT (75 atoms): 34 s on one shared H100.", "rev-vdW-DF2 force constants of an adsorbate by finite differences in our DFT code, 2 runs (75 atoms): 234 to 452 s each on 16 vCPUs (AMD EPYC)."]}